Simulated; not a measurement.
{"formula": "La2Ni4AlP3", "space_group": "P-4m2", "property": "Bader charges", "method": {"name": "r²SCAN, with Bader's analysis of the density", "program": "our DFT code", "known_error": "In our tests on over 100 crystals, our DFT code's and VASP's mean charges of an element differed by 0.01 e in the median, and by about 0.3 e at most, in perchlorates, where our DFT code's match a calculation with all the electrons."}, "notes": ["Sites are numbered by element in the order of the structure's list, and are given only where an element's atoms differ by 0.05 e or more.", "A Bader charge is not an oxidation state: in a salt it's usually smaller, and in an alloy it also counts how the atoms share the space.", "Our own script averages the atoms' charges, and gives any maximum of the density on a bond between two like atoms of a non-metal or metalloid to those atoms.", "Electrons between the atoms, as in an electride, count as an atom's unless the density has a maximum there."], "values": {"mean_charges_e": {"La": 1.52, "Ni": -0.46, "Al": 1.59, "P": -0.92}, "charges_of_unlike_sites_e": {"Ni1": -0.01, "Ni2": 0.01, "Ni3": -0.93}, "mean_basin_volumes_Å3": {"La": 19.3, "Ni": 14.0, "Al": 7.9, "P": 17.9}}, "structure": {"cell": {"a": 4.021, "c": 9.665}, "sites": [["La", "2g", 0, 0.5, 0.2418], ["Ni", "1a", 0, 0, 0], ["Ni", "1b", 0.5, 0.5, 0], ["Ni", "2g", 0, 0.5, 0.6295], ["Al", "1c", 0.5, 0.5, 0.5], ["P", "1d", 0, 0, 0.5], ["P", "2g", 0, 0.5, 0.8745]], "relaxed_in": "r²SCAN", "starting_structure": "a calculated one from the Alexandria database"}, "ground_state": {"method": "r²SCAN", "program": "our DFT code", "energy_above_hull_meV_per_atom": 101, "magnetic_order": "none"}, "run_times": {"this_property": ["Our DFT code, r²SCAN single point with Bader charges (10 atoms, 576 k-points): 48 s on 4 vCPUs (AMD EPYC)."]}}